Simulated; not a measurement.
{"formula": "C16H12Ag2N8", "space_group": "P-1", "property": "large polarons", "method": {"name": "r²SCAN+rVV10, by Fröhlich's model and Feynman's solution of it, from the band masses, the Born charges and the vibrations at Γ, with the response to a field in r²SCAN", "program": "dft", "known_error": "In our tests on six simple semiconductors and halides, the electrons' coupling lay within 20% of the value that follows from measurements in five (listed by Devreese, arXiv:cond-mat/0004497) and was half of it in CuCl (whose measured phonon we took from memory), and holes, edges of d or f bands and compounds of Pb, Bi or Po weren't tested."}, "notes": ["Masses are in electron masses, at the polar phonons' energy from each band edge, and α is the Fröhlich coupling. The model leaves out short-range forces, which can trap a carrier whatever its α.", "Here k is in the reciprocal vectors of the cell that is given.", "The remaining notes are on the crystal's structure and ground state.", "The gap in r²SCAN+rVV10 is typically 20 to 30% too narrow, by our tests."], "structure": {"cell": {"a": 7.077, "b": 8.074, "c": 8.192, "alpha": 88.59, "beta": 71.57, "gamma": 72.58}, "sites": [["Ag", "2i", 0.0347, 0.3822, 0.2099], ["C", "2i", 0.1969, 0.8168, 0.4811], ["C", "2i", 0.2298, 0.9724, 0.0146], ["C", "2i", 0.2762, 0.6655, 0.0066], ["C", "2i", 0.3437, 0.805, 0.9361], ["C", "2i", 0.3556, 0.6498, 0.4893], ["C", "2i", 0.3613, 0.2597, 0.7294], ["C", "2i", 0.434, 0.3876, 0.6122], ["C", "2i", 0.4814, 0.2183, 0.2117], ["N", "2i", 0.1338, 0.1115, 0.0794], ["N", "2i", 0.2147, 0.5534, 0.0705], ["N", "2i", 0.2934, 0.5376, 0.6007], ["N", "2i", 0.335, 0.2348, 0.3336], ["H", "2i", 0.0402, 0.803, 0.5249], ["H", "2i", 0.1986, 0.92, 0.5646], ["H", "2i", 0.1909, 0.2992, 0.7783], ["H", "2i", 0.2287, 0.8607, 0.351], ["H", "2i", 0.4183, 0.2487, 0.8399], ["H", "2i", 0.4193, 0.1307, 0.661]], "relaxed_in": "r²SCAN+rVV10", "starting_structure": "a measured one from the Crystallography Open Database"}, "values": {"electron_frohlich_coupling": 4.7, "electron_polaron_binding_meV": 93, "electron_polaron_mass_m_e": 14, "hole_frohlich_coupling": 3.27, "hole_polaron_binding_meV": 64, "hole_polaron_mass_m_e": 4.2, "mean_longitudinal_polar_phonon_meV": 19}, "ground_state": {"method": "r²SCAN+rVV10", "program": "dft", "energy_above_hull_meV_per_atom": 315, "magnetic_order": "none"}, "notes_on_the_results": {"notes": ["ε∞ is 3.02 and ε₀ is 3.93, and 1/ε∞ − 1/ε₀, as a mean over directions, is 0.0793. The longitudinal polar modes that screen most lie between 9 and 28 meV. One mean stands for them only roughly.", "Electrons, at the zone-boundary point k = (0.5, 0.5, 0): the conductivity mass is 3.7, and α uses ⟨√m⟩² = 3.9. Summed over the polar modes, α is 4.70, and with a mean phonon of 19 meV the length √(ħ/2mω) is 7.2 Å. The polaron is bound by 93.4 meV, and its mass is 14. By direction and band, the masses run from about 2.4 to 7.5 or more, so one mass stands for them only roughly.", "Holes, at the zone-boundary point k = (0.5, 0.5, 0): the conductivity mass is 1.9, and α uses ⟨√m⟩² = 2.0. Summed over the polar modes, α is 3.27, and with a mean phonon of 19 meV the length √(ħ/2mω) is 10.1 Å. The polaron is bound by 64.0 meV, and its mass is 4.2.", "The remaining notes are on the crystal's structure and ground state.", "Its volume ends 8% smaller and its cell's c ends 6% shorter than in the measured structure from which it began. The calculation leaves out thermal and zero-point expansion."]}, "run_times": {"this_property": ["r²SCAN+rVV10 finite-difference Γ-point phonons with their ground state (38 atoms, 36 k-points): 15 min on 16 vCPUs (Intel Xeon).", "r²SCAN DFPT permittivity and Born charges with their ground state (38 atoms, 36 k-points, further k-points of its own for the field's response): 25 s on 16 vCPUs (Intel Xeon).", "r²SCAN+rVV10 single point with band energies (38 atoms, 24 k-points, bands at 189 k-points): 29 s on 16 vCPUs (Intel Xeon).", "Together these used 4.2 vCPU-hours."]}}